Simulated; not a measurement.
{"formula": "K2ThI6", "space_group": "P-31m", "property": "band gap", "method": {"name": "HSE06, without phonons or spin–orbit coupling, but for the values that name the coupling", "program": "dft"}, "notes": ["The change that spin–orbit coupling makes to the gap is from HSE06 made self-consistent with it."], "values": {"band_gap_eV": 4.26, "gap_type": "indirect", "valence_top_at": "Γ", "conduction_bottom_at": "M", "least_direct_gap_eV": 4.34, "least_direct_gap_at": "Γ", "band_gap_with_spin_orbit_eV": 3.96, "least_direct_gap_with_spin_orbit_eV": 4.06}, "structure": {"cell": {"a": 8.413, "c": 7.035}, "sites": [["K", "2c", "1/3", "2/3", 0], ["Th", "1a", 0, 0, 0], ["I", "6k", 0.2974, 0, 0.2562]], "relaxed_in": "r²SCAN+rVV10", "starting_structure": "a calculated one, made by putting other elements into a structure from the Materials Project or the Crystallography Open Database and relaxing it with the learned potential PET-OMat"}, "ground_state": {"method": "r²SCAN+rVV10", "program": "dft", "energy_above_hull_meV_per_atom": 38, "band_gap_eV": 3.56, "band_gap_with_spin_orbit_eV": 3.28, "magnetic_order": "none"}, "notes_on_the_results": {"notes": ["The remaining notes are on the crystal's structure and ground state.", "The crystal lies 38 meV per atom above another structure of this formula, one from Alexandria in space group P2_1/c."], "on_the_method": {"known_error": "In our tests on ten ionic halides to which it gave 4 to 6 eV, HSE06 was 1.1 to 2.6 eV narrower than the measured band gap."}}, "run_times": {"this_property": ["HSE06 single point with band energies (9 atoms, 12 k-points, bands at 5 k-points): 30 s on 16 vCPUs (Intel Xeon).", "HSE06 single point (9 atoms, 12 k-points): 10 s on 16 vCPUs (Intel Xeon).", "HSE06+SOC single point (9 atoms, 12 k-points): 38 s on 16 vCPUs (AMD EPYC).", "Together these used 21 vCPU-minutes."]}}